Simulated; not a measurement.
{"formula": "Be2SnSiAs4", "space_group": "I-4", "property": "quasiparticle band gap", "method": {"name": "G₀W₀ from r²SCAN, without phonons or spin–orbit coupling, but for the values that name the coupling", "program": "dft", "known_error": "In our tests on 16 semiconductors with heavy atoms, none an oxide, G₀W₀ from r²SCAN missed the measured band gap by 0.2 eV on average without spin–orbit coupling, and by 0.13 with it."}, "notes": ["For the gap with spin–orbit coupling, each band edge is moved as the coupling moves it in r²SCAN.", "The DFT code gives the quasiparticle levels, and our own scripts extrapolate them in plane waves and k-points and interpolate them onto a denser mesh of k-points.", "Coordinates of k are in the reciprocal axes of the conventional cell."], "caution": "Some of these results are doubtful; see the notes after them.", "structure": {"cell": {"a": 5.475, "c": 10.974}, "sites": [["Be", "2a", 0, 0, 0], ["Be", "2c", 0, 0.5, 0.25], ["Sn", "2b", 0, 0, 0.5], ["Si", "2d", 0, 0.5, 0.75], ["As", "8g", 0.2164, 0.23, 0.1322]], "relaxed_in": "r²SCAN", "starting_structure": "a calculated one from the Open Quantum Materials Database"}, "values": {"band_gap_eV": 1.54, "gap_type": "indirect", "valence_top_at": "Γ", "conduction_bottom_at": "zone-boundary point k = (0, 0, 1)", "least_direct_gap_eV": 1.92, "least_direct_gap_at": "Γ", "numerical_error_eV": 0.06, "quasiparticle_weight_at_valence_top": 0.78, "quasiparticle_weight_at_conduction_bottom": 0.79, "gap_between_the_same_states_in_r²SCAN_eV": 0.95, "gap_between_the_same_states_with_bare_exchange_eV": 5.8, "band_gap_with_spin_orbit_eV": 1.44, "least_direct_gap_with_spin_orbit_eV": 1.81}, "ground_state": {"method": "r²SCAN", "program": "dft", "energy_above_hull_meV_per_atom": 14, "band_gap_eV": 0.95, "band_gap_with_spin_orbit_eV": 0.85, "magnetic_order": "none"}, "notes_on_the_results": {"notes": ["Those differ slightly, which adds to the error of any difference between the runs, and can by itself fail a check.", "On 108 k-points, with the screening and the empty bands cut off at 100 eV, G₀W₀'s gap is an unconverged 1.40 eV. Extrapolating the mesh, from 32 and 108 points, changes that by +0.01 eV. Extrapolating the basis, by runs with harder PAW files and cutoffs of up to 260 eV on a coarser mesh, and by a remainder that is fitted to higher cutoffs in small cells, changes it by +0.13 eV. The numerical error is about ±0.06 eV, mostly from the basis."]}, "run_times": {"this_property": ["G₀W₀@r²SCAN quasiparticle energies with their ground state, 2 runs (8 atoms, 414 bands, 100 eV screening cutoff): 13 s (4 k-points) and 45 s (32 k-points) on 4 vCPUs (Intel Xeon).", "G₀W₀@r²SCAN quasiparticle energies with their ground state (8 atoms, 108 k-points, 414 bands, 100 eV screening cutoff): 44 s on 16 vCPUs (Intel Xeon).", "G₀W₀@r²SCAN quasiparticle energies with their ground state, 3 runs (8 atoms, 4 k-points): from 86 s (449 bands, 105 eV screening cutoff) to 10 min (1,613 bands, 260 eV screening cutoff) on 4 vCPUs (Intel Xeon), summing to 14 min.", "r²SCAN single point with band energies, 2 runs (8 atoms, 75 k-points): 7 s (bands at 1 k-point) and 10 s (bands at 23 k-points) on 4 vCPUs (Intel Xeon).", "r²SCAN+SOC single point with band energies (8 atoms, 75 k-points, with a search for the band edges over many further k-points): 27 s on 4 vCPUs (AMD EPYC 9R45).", "Together these used 73 vCPU-minutes."]}}